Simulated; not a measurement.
{"material": "amorphous SiO₂/largely crystalline HfO₂ with an oxide layer of Bi, at 10.9×10¹⁴ cations/cm²", "family": "thinner and thicker dipole layers between amorphous silica and largely crystalline hafnia", "design": {"dopant": "Bi", "codopant": null, "share": 50, "cations": 12}, "added_cations_1e14_per_cm2": {"Bi": 10.88}, "method": "Learned potentials made this structure. NEP89 quenched the two films, and PET-MAD relaxed them, and then, with every mass set to 25 u, melted the middle of the stack at 5000 K, held it at 3200 K for 4.5 ps, cooled it to 1400 K in 9 ps and then to 100 K, and relaxed it. r²SCAN at 500 eV (PAW, Γ point, dipole correction) then relaxed it for up to 12 steps, towards 0.12 eV/Å. Atoms tagged 0 stayed where the potentials put them, and those tagged 2 moved as one body. The undoped stacks' and crystalline oxides' values were calculated beforehand in the DFT code, with the same PAW files. A threshold shift is the vacuum step of a blank, which is the same stack with a layer of HfO₂, less this stack's. The blank's layer has as many cations as this one. What HSE06 adds to the blank is taken from a blank with eight. No cell was tested for whether bonds still join the silica to the hafnia.", "check_against_measurements": "At this dose the method failed its check. With La, Al and Y, mean shifts from the blank were 0.37 V off, where predicting no shift gives 0.29, though the three came out in the measured order. From the stack with no layer, which wasn't the check's zero, they were 0.20 V off. The measured values were interpolated or scaled from other doses, and the other elements and quantities are unchecked at this one. No measured shift was compared for Bi.", "limits": "There is no silicon channel, gate metal or fixed charge, and the layer was put at the interface by hand. The potentials have no explicit long-range electrostatics. PET-MAD's energies favour large dipoles more than r²SCAN's do, so it probably exaggerates differences between layers. The slab's free faces can set its gap. The melt's height is fixed by an assumed volume for each oxide, which the added thickness mostly repeats.", "note": "This is one small glass. Its step scatters from glass to glass by 0.6 to 1.2 V, depending on the layer, so only the mean of many is a prediction. A state's shares are as the DFT code divides it among the atoms, and another division would give other shares.", "zero_of_the_shifts": "The blank only adds HfO₂ to HfO₂, which should shift nothing, yet its vacuum step lies 0.41 ± 0.05 V from that of the stack with no layer, for an unknown cause. So the zero of these shifts is unsure by about that much, and those from the blank were mostly more negative than the measured ones.", "threshold_shift_of_all_cells_V": {"mean": -0.987, "standard_error": 0.062, "cells": 127, "mean_from_the_stack_with_no_layer": -0.577}, "r2SCAN": {"vacuum_step_hafnia_less_silica_eV": -0.404, "slab_gap_eV": 2.986, "highest_filled_state_shares": {"Si": 0.01, "O": 0.82, "Hf": 0.02, "Bi": 0.16}, "lowest_empty_state_shares": {"Si": 0.04, "O": 0.47, "Hf": 0.0, "Bi": 0.49}, "threshold_shift_V": -1.532, "largest_force_left_eV_per_angstrom": 0.089, "dopants": {"Bi": {"effective_coordination_number": 3.72, "oxygen_bond_angstrom": 2.193, "share_of_its_oxygens_on_Si": 0.61, "share_of_its_oxygens_on_Hf": 0.33}}, "Si_O_Si_bridges": 38, "oxygens_on_one_Si": 20, "O_O_bonds": 0}, "structure_from_the_learned_potentials": {"cell_angstrom": [10.5, 10.5, 31.0], "elements": "Si O Si Si Si O O Si O O Si O O O O O Si O Si O O O O Si O Si Si O O O O Si O O O Si Si Si O O O Si Si Si Si O Si O O O O O O Si O O Si O O O O O O O O O Si O O Si O O Hf Hf O O O O Hf O Hf O O O O O O O Hf O O O O Hf Hf O O O Hf Hf O O Hf Hf O O O Hf O O O O O O O Hf Hf O Hf O O O O O O O O Hf O Hf O Hf Hf O O Hf O Hf O Hf O Hf Hf O O O Bi O O O O O O O Bi Bi Bi Bi O Bi Bi O Bi Bi O Bi O O O O O Bi O Bi", "tags": "000101000001100001110101011000110100001110110110101011000011010011101011212221211122111211212222122122212211221122212211112211121211211221221111111111111111111111111111111111", "positions_angstrom": [[4.517, 4.554, 6.111], [3.075, 4.313, 6.804], [4.161, 9.939, 6.128], [3.375, 7.386, 11.983], [8.043, 7.101, 6.193], [4.139, 0.593, 10.187], [4.951, 3.144, 5.454], [3.866, 0.668, 8.609], [1.1, 3.578, 8.471], [8.564, 9.489, 8.559], [5.426, 1.963, 6.471], [1.13, 1.197, 15.893], [8.61, 6.348, 16.096], [9.339, 2.092, 8.199], [1.422, 2.11, 6.363], [8.844, 5.83, 5.597], [1.598, 0.598, 6.944], [3.176, 8.845, 11.243], [3.335, 10.45, 11.466], [1.084, 3.096, 12.179], [9.036, 8.365, 6.255], [5.399, 7.722, 20.284], [6.899, 2.22, 7.037], [5.188, 5.773, 15.056], [2.257, 0.732, 8.422], [6.208, 6.278, 11.199], [0.586, 1.523, 12.076], [7.51, 6.721, 7.691], [4.508, 1.939, 7.825], [8.569, 0.456, 6.302], [10.351, 7.586, 12.843], [0.21, 0.352, 14.842], [5.689, 4.797, 7.218], [4.316, 0.32, 12.683], [2.621, 10.382, 5.908], [6.006, 6.187, 7.99], [9.541, 4.578, 6.312], [8.461, 1.982, 6.818], [5.955, 4.774, 11.753], [5.871, 6.236, 9.606], [10.085, 1.136, 10.867], [9.264, 9.726, 7.092], [1.433, 7.746, 17.071], [1.053, 8.091, 13.96], [1.624, 3.633, 6.918], [1.944, 0.681, 11.775], [8.214, 6.025, 14.601], [5.227, 0.574, 5.656], [5.074, 7.249, 11.982], [0.638, 4.596, 6.053], [2.868, 5.968, 11.4], [5.017, 7.252, 7.269], [6.686, 5.413, 14.413], [5.268, 1.098, 13.75], [9.304, 4.631, 7.946], [4.519, 5.859, 5.12], [5.155, 7.275, 5.642], [0.322, 10.137, 7.137], [6.822, 0.872, 13.273], [9.432, 10.241, 15.565], [6.736, 7.377, 5.259], [6.945, 1.035, 17.812], [4.384, 8.617, 5.221], [4.37, 9.854, 7.767], [10.344, 1.303, 13.525], [9.618, 3.803, 10.352], [8.733, 7.825, 12.418], [8.979, 3.137, 5.796], [8.567, 9.26, 11.78], [10.008, 3.449, 8.831], [2.206, 6.312, 17.28], [4.976, 0.314, 15.128], [3.663, 2.865, 24.36], [1.947, 6.426, 21.677], [8.906, 1.454, 23.875], [3.665, 1.492, 25.834], [1.916, 3.982, 24.058], [3.663, 0.041, 22.04], [0.164, 2.868, 24.356], [7.202, 2.587, 22.129], [5.398, 1.18, 21.735], [3.698, 5.25, 21.996], [5.412, 1.454, 23.874], [3.661, 6.752, 25.805], [8.756, 10.241, 20.18], [7.307, 3.653, 18.347], [0.132, 0.04, 21.778], [1.918, 9.239, 24.046], [5.411, 6.375, 21.779], [5.35, 2.547, 20.248], [7.164, 4.313, 25.879], [0.167, 5.324, 22.027], [3.66, 4.31, 25.88], [0.167, 8.122, 24.326], [5.412, 5.46, 25.444], [8.912, 3.98, 24.064], [8.936, 4.9, 20.266], [3.669, 9.548, 25.864], [8.916, 0.198, 25.452], [10.482, 9.153, 20.154], [5.411, 3.98, 24.068], [0.166, 4.313, 25.873], [7.166, 8.119, 24.33], [3.594, 3.746, 20.562], [0.163, 6.752, 25.798], [5.409, 6.707, 23.852], [7.099, 0.041, 21.996], [8.936, 6.384, 21.702], [5.421, 9.237, 24.049], [1.916, 6.712, 23.848], [5.351, 10.23, 20.124], [1.977, 2.36, 20.247], [7.161, 1.494, 25.836], [0.168, 9.55, 25.864], [0.166, 1.494, 25.825], [8.864, 1.125, 21.74], [3.668, 8.12, 24.328], [7.161, 6.753, 25.807], [7.134, 3.819, 20.402], [3.662, 7.824, 22.282], [7.122, 8.714, 18.47], [0.045, 0.203, 18.49], [8.908, 6.709, 23.849], [7.17, 9.549, 25.87], [7.111, 5.294, 21.879], [3.659, 2.553, 22.239], [8.047, 7.572, 13.891], [1.915, 5.46, 25.437], [8.869, 7.76, 20.256], [7.161, 2.866, 24.361], [0.119, 2.558, 22.182], [7.143, 9.005, 20.539], [8.913, 5.46, 25.439], [0.372, 7.873, 21.89], [7.15, 7.802, 22.22], [5.419, 0.198, 25.453], [1.919, 1.456, 23.873], [0.173, 3.827, 20.543], [8.916, 9.237, 24.047], [1.919, 0.198, 25.45], [8.912, 2.378, 20.098], [1.895, 1.068, 21.749], [3.735, 9.001, 20.663], [5.322, 5.064, 20.03], [4.985, 7.361, 15.271], [0.331, 7.987, 18.232], [5.954, 8.889, 14.196], [1.865, 4.906, 20.3], [1.082, 9.686, 14.065], [3.444, 4.128, 18.383], [2.017, 9.993, 20.117], [2.494, 7.599, 13.37], [4.034, 5.21, 14.061], [5.186, 2.73, 13.76], [1.767, 4.192, 17.077], [5.91, 2.896, 17.038], [7.505, 2.947, 13.629], [0.111, 4.899, 11.853], [7.55, 2.868, 15.662], [1.968, 0.481, 17.79], [8.779, 8.451, 16.877], [5.134, 5.095, 16.52], [4.293, 6.212, 18.373], [3.992, 4.15, 12.301], [2.718, 7.348, 19.968], [9.042, 1.934, 17.942], [0.279, 3.616, 18.384], [0.796, 7.558, 15.499], [7.783, 6.783, 11.491], [9.156, 5.062, 13.658], [2.458, 9.008, 17.092], [5.686, 9.919, 17.562], [6.916, 9.168, 15.969], [8.302, 0.214, 10.295]]}, "structure_after_r2SCAN": {"cell_angstrom": [10.5, 10.5, 31.0], "elements": "Si O Si Si Si O O Si O O Si O O O O O Si O Si O O O O Si O Si Si O O O O Si O O O Si Si Si O O O Si Si Si Si O Si O O O O O O Si O O Si O O O O O O O O O Si O O Si O O Hf Hf O O O O Hf O Hf O O O O O O O Hf O O O O Hf Hf O O O Hf Hf O O Hf Hf O O O Hf O O O O O O O Hf Hf O Hf O O O O O O O O Hf O Hf O Hf Hf O O Hf O Hf O Hf O Hf Hf O O O Bi O O O O O O O Bi Bi Bi Bi O Bi Bi O Bi Bi O Bi O O O O O Bi O Bi", "tags": "000101000001100001110101011000110100001110110110101011000011010011101011212221211122111211212222122122212211221122212211112211121211211221221111111111111111111111111111111111", "positions_angstrom": [[4.517, 4.554, 6.111], [3.075, 4.313, 6.804], [4.161, 9.939, 6.128], [3.647, 6.931, 11.74], [8.043, 7.101, 6.193], [4.144, 0.419, 10.17], [4.951, 3.144, 5.454], [3.866, 0.668, 8.609], [1.1, 3.578, 8.471], [8.564, 9.489, 8.559], [5.426, 1.963, 6.471], [1.619, 0.56, 15.783], [8.747, 5.578, 15.898], [9.339, 2.092, 8.199], [1.422, 2.11, 6.363], [8.844, 5.83, 5.597], [1.598, 0.598, 6.944], [3.471, 8.39, 10.977], [3.348, 9.99, 11.293], [1.365, 2.507, 11.945], [9.036, 8.365, 6.255], [5.777, 6.615, 19.939], [6.899, 2.22, 7.037], [5.437, 5.074, 14.756], [2.257, 0.732, 8.422], [6.416, 5.883, 11.08], [0.692, 1.008, 11.962], [7.51, 6.721, 7.691], [4.508, 1.939, 7.825], [8.569, 0.456, 6.302], [10.603, 7.037, 12.604], [0.584, -0.186, 14.762], [5.689, 4.797, 7.218], [4.135, -0.125, 12.63], [2.621, 10.382, 5.908], [6.006, 6.187, 7.99], [9.541, 4.578, 6.312], [8.461, 1.982, 6.818], [6.185, 4.315, 11.405], [5.896, 6.141, 9.572], [9.909, 0.91, 10.989], [9.264, 9.726, 7.092], [1.77, 6.822, 16.751], [1.299, 7.498, 13.74], [1.624, 3.633, 6.918], [1.817, -0.05, 11.433], [8.44, 5.359, 14.365], [5.227, 0.574, 5.656], [5.317, 6.792, 11.952], [0.638, 4.596, 6.053], [3.208, 5.528, 11.077], [5.017, 7.252, 7.269], [6.937, 4.732, 14.057], [5.366, 0.528, 13.458], [9.304, 4.631, 7.946], [4.519, 5.859, 5.12], [5.155, 7.275, 5.642], [0.322, 10.137, 7.137], [6.818, 0.267, 12.734], [9.797, 9.82, 15.569], [6.736, 7.377, 5.259], [7.303, 0.144, 17.55], [4.384, 8.617, 5.221], [4.37, 9.854, 7.767], [10.702, 0.809, 13.501], [9.704, 3.709, 10.38], [8.978, 7.309, 12.264], [8.979, 3.137, 5.796], [8.826, 8.792, 11.746], [10.008, 3.449, 8.831], [2.498, 5.361, 16.878], [5.313, -0.268, 14.866], [4.051, 1.682, 23.992], [2.32, 5.251, 21.336], [9.294, 0.272, 23.507], [4.053, 0.31, 25.467], [2.304, 2.8, 23.69], [4.052, -1.12, 21.69], [0.552, 1.686, 23.988], [7.566, 1.418, 21.766], [5.784, 0.066, 21.375], [4.07, 4.083, 21.654], [5.799, 0.272, 23.506], [4.049, 5.57, 25.438], [9.122, 9.115, 19.803], [7.626, 2.788, 17.987], [0.505, -1.1, 21.424], [2.306, 8.057, 23.678], [5.777, 5.217, 21.414], [5.738, 1.434, 19.871], [7.551, 3.131, 25.511], [0.54, 4.171, 21.673], [4.048, 3.128, 25.513], [0.554, 6.94, 23.959], [5.799, 4.278, 25.076], [9.3, 2.797, 23.696], [9.335, 3.804, 19.89], [4.057, 8.366, 25.497], [9.304, -0.984, 25.084], [10.844, 8.024, 19.836], [5.799, 2.798, 23.701], [0.553, 3.131, 25.505], [7.554, 6.937, 23.963], [3.977, 2.618, 20.185], [0.55, 5.57, 25.43], [5.797, 5.525, 23.484], [7.468, -1.119, 21.63], [9.309, 5.242, 21.334], [5.808, 8.055, 23.682], [2.303, 5.53, 23.48], [5.717, 9.128, 19.747], [2.401, 1.167, 19.833], [7.548, 0.312, 25.468], [0.555, 8.368, 25.497], [0.553, 0.311, 25.458], [9.234, -0.0, 21.364], [4.055, 6.938, 23.96], [7.548, 5.571, 25.439], [7.537, 2.69, 20.005], [4.04, 6.654, 21.912], [7.43, 7.679, 18.101], [0.446, -0.732, 18.236], [9.295, 5.527, 23.481], [7.558, 8.367, 25.502], [7.477, 4.134, 21.476], [4.033, 1.394, 21.852], [8.352, 6.926, 13.732], [2.303, 4.278, 25.069], [9.226, 6.639, 19.89], [7.548, 1.684, 23.994], [0.532, 1.402, 21.796], [7.528, 7.862, 20.212], [9.301, 4.278, 25.071], [0.742, 6.72, 21.516], [7.535, 6.627, 21.854], [5.806, -0.984, 25.086], [2.307, 0.274, 23.505], [0.527, 2.7, 20.172], [9.304, 8.055, 23.679], [2.307, -0.984, 25.083], [9.262, 1.289, 19.75], [2.276, -0.071, 21.401], [4.115, 7.861, 20.332], [5.612, 3.972, 19.65], [5.357, 6.652, 15.105], [0.649, 7.02, 17.909], [6.197, 8.294, 14.028], [2.245, 3.747, 19.957], [1.292, 9.074, 13.95], [3.768, 3.074, 17.968], [2.396, 8.862, 19.768], [2.736, 7.099, 13.094], [4.261, 4.684, 13.699], [5.357, 2.168, 13.481], [2.087, 3.168, 16.667], [6.251, 2.007, 16.709], [7.622, 2.379, 13.269], [0.471, 4.403, 11.876], [7.805, 2.054, 15.242], [2.413, -0.459, 17.69], [9.067, 7.618, 16.64], [5.384, 4.198, 16.097], [4.576, 5.189, 18.048], [4.22, 3.67, 11.917], [3.067, 6.219, 19.615], [9.484, 0.84, 17.499], [0.68, 2.533, 18.024], [1.056, 6.785, 15.192], [7.988, 6.349, 11.315], [9.417, 4.414, 13.447], [2.796, 8.071, 16.801], [6.014, 9.059, 17.373], [7.312, 8.536, 15.691], [8.203, -0.163, 10.47]]}, "run_times": ["melt and quench of 2 cells with the learned potential PET-MAD, 64 runs (174 atoms): 2,103 to 5,799 s each on 4 vCPUs (AMD EPYC, Intel Xeon).", "r²SCAN relaxation, 127 runs (174 atoms): 125 to 728 s each on 16 vCPUs (AMD EPYC, Intel Xeon).", "HSE06 single point, 4 runs (174 atoms): 515 to 901 s each on 16 vCPUs (AMD EPYC)."]}